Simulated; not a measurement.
{"formula": "Sn2WO5", "space_group": "P2_1/c", "property": "spin–orbit splittings at the band edges", "method": {"name": "r²SCAN with spin–orbit coupling", "program": "dft", "known_error": "In our tests on 11 semiconductors with no atom heavier than tellurium, r²SCAN's split-off energies were typically 5% under the measured ones (in Carrier and Wei, arXiv:cond-mat/0403409), while its gaps are usually too narrow, and its spin splittings have had only one test against measurement (Sakano et al., arXiv:1205.3005)."}, "notes": ["The bands, and so the gap, were made self-consistent with spin–orbit coupling, with no atom moved.", "The crystal has an inversion, which with time reversal keeps every level twofold, so no band's spins are split.", "Coordinates of k are in the reciprocal axes of the conventional cell.", "The remaining notes are on the crystal's structure and ground state.", "The gap in r²SCAN+rVV10 is typically 20 to 30% too narrow, by our tests."], "structure": {"cell": {"a": 7.943, "b": 13.651, "c": 10.61, "beta": 114.41}, "sites": [["Sn", "4e", 0.059, 0.1501, 0.1083], ["Sn", "4e", 0.1931, 0.0982, 0.7984], ["Sn", "4e", 0.2601, 0.6476, 0.041], ["Sn", "4e", 0.4036, 0.6019, 0.7297], ["W", "4e", 0.2243, 0.168, 0.4626], ["W", "4e", 0.4317, 0.6736, 0.3954], ["O", "4e", 0.0161, 0.2157, 0.4862], ["O", "4e", 0.1479, 0.0587, 0.3755], ["O", "4e", 0.1756, 0.2372, 0.2921], ["O", "4e", 0.2212, 0.7193, 0.4167], ["O", "4e", 0.3082, 0.1134, 0.6507], ["O", "4e", 0.3119, 0.1809, 0.0617], ["O", "4e", 0.3516, 0.5633, 0.3046], ["O", "4e", 0.3741, 0.7419, 0.2206], ["O", "4e", 0.4825, 0.119, 0.9201], ["O", "4e", 0.4856, 0.1773, 0.5161]], "relaxed_in": "r²SCAN+rVV10", "starting_structure": "a calculated one from the Materials Project"}, "values": {"r²SCAN_gap_without_the_coupling_eV": 2.23, "r²SCAN_gap_with_the_coupling_eV": 2.2, "valence_top_at": "near k = (0, 0.42, 0)", "conduction_bottom_at": "near k = (0, 0, 0.25)", "valence_spin_splitting_meV": 0, "valence_spin_splitting_coefficient_α_eV_Å": 0, "conduction_spin_splitting_meV": 0, "conduction_spin_splitting_coefficient_α_eV_Å": 0}, "ground_state": {"method": "r²SCAN+rVV10", "program": "dft", "energy_above_hull_meV_per_atom": 29, "magnetic_order": "none"}, "notes_on_the_results": {"notes": ["Without the coupling, neither edge is a threefold level that lies clear of the other bands, so no split-off energy is given."]}, "run_times": {"this_property": ["r²SCAN single point, 2 runs (64 atoms): 35 s (12 k-points) and 3.0 min (40 k-points) on 4 vCPUs.", "r²SCAN single point with band energies, 2 runs (64 atoms, 12 k-points): 20 s (bands at 11 k-points) and 35 s (bands at 35 k-points) on 16 vCPUs (AMD EPYC).", "r²SCAN single point with band energies (64 atoms, 12 k-points, bands at 20 k-points): 3 s on one H100 GPU.", "r²SCAN single point with band energies (64 atoms, 12 k-points, bands at 10 k-points): 58 s on 4 vCPUs (Intel Xeon 6975P-C).", "r²SCAN+SOC single point with band energies (64 atoms, 12 k-points, with a search for the band edges over many further k-points): 2.1 min on 16 vCPUs (AMD EPYC).", "Together these used 66 vCPU-minutes and 3 s of an H100."]}}